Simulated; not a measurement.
{"formula": "CaMnO2", "space_group": "Pmmn", "property": "magnetic ordering temperature, exchange couplings and magnons", "method": {"name": "r²SCAN+U (U = 1.7 eV on Mn) fit to collinear orders' energies, with a classical Monte Carlo", "program": "The DFT code and UppASD 6.0.2", "known_error": "On oxides and fluorides with a U it was mostly too low, and came within a quarter of the measured ordering temperature for 7 of 9 in our first test but only 1 of 11 in a second, where it gave 0.1 to 2 times the measured one, and it was far too high for a ferromagnetic iodide."}, "notes": ["The couplings are from the energies of collinear orders, with the relaxed crystal held. 26 runs were made, in cells of up to 32 atoms. The k-meshes have 24 to 96 points.", "The Curie–Weiss temperature is much rougher than an ordering temperature, and can have the wrong sign where couplings compete.", "A coupling's neighbours are the number of such pairs that an atom of its first site has, on average.", "With the same couplings, quantum spins S would have mean-field and Curie–Weiss temperatures (S + 1)/S times as large as these classical ones.", "With a U the couplings and magnons may still be too strong. Classical spins order too low, which can hide that in the temperature.", "The remaining notes are on the crystal's structure and ground state.", "In our tests on oxides of divalent Mn or Ni, the gap in r²SCAN with a U was mostly too narrow, by up to 1.8 eV.", "r²SCAN+U can choose the wrong magnetic order, or give one to a crystal that really has none."], "values": {"neel_temperature_K": 29, "mean_field_temperature_K": 65, "curie_weiss_temperature_K": -111, "model_keeps_the_order": true, "magnon_bandwidth_meV": 8.8, "fastest_magnon_speed_km_per_s": 4.9, "mean_spins_with_what_they_induce_μB": {"Mn": 5.0}, "chief_couplings": [{"pair": "Mn–Mn", "distance_Å": 3.25, "neighbours": 4, "spins": "half opposed", "J_meV": -2.76}, {"pair": "Mn–Mn", "distance_Å": 3.25, "neighbours": 2, "spins": "opposed", "J_meV": -1.9}, {"pair": "Mn–Mn", "distance_Å": 4.67, "neighbours": 2, "spins": "opposed", "J_meV": -6.48}, {"pair": "Mn–Mn", "distance_Å": 6.49, "neighbours": 2, "spins": "opposed", "J_meV": -0.12}, {"pair": "Mn–Mn", "distance_Å": 6.49, "neighbours": 2, "spins": "parallel", "J_meV": -0.1}, {"pair": "Mn–Mn", "distance_Å": 7.3, "neighbours": 4, "spins": "half opposed", "J_meV": -0.06}, {"pair": "Mn–Mn", "distance_Å": 7.37, "neighbours": 4, "spins": "half opposed", "J_meV": -0.07}]}, "structure": {"origin_choice": 2, "cell": {"a": 3.247, "b": 4.674, "c": 6.484}, "sites": [["Ca", "2a", 0.25, 0.25, 0.1342], ["Mn", "2a", 0.25, 0.25, 0.6211], ["O", "2b", 0.25, 0.75, 0.1346], ["O", "2b", 0.25, 0.75, 0.6089]], "relaxed_in": "r²SCAN+U (U = 1.7 eV on Mn)", "starting_structure": "a calculated one from the Materials Project"}, "ground_state": {"method": "r²SCAN+U", "program": "dft", "energy_above_hull_meV_per_atom": 19, "magnetic_order": "antiferromagnetic"}, "notes_on_the_results": {"notes": ["They are fitted to E = −Σ J e·e over pairs of unit vectors, so a positive J favours parallel spins. There are 11 couplings, out to 7.4 Å, which take in those of longer bonds. Of the couplings, 4 are too small to tell from none, and taken as none. The fit misses the energies by 0.09 meV per spin, where those energies span 23 meV per spin.", "All of one atom's couplings add up to: Mn +16.8 meV. In such a sum each counts as positive where it favours this order. In the model, parallel spins lie 23 meV per spin above this order, with the structure held.", "In the model this order is stable against every small turn, so no spiral, canting or other order lies lower.", "The magnons are from linear spin-wave theory without anisotropy. The lowest branch's long waves travel at up to 3.3 km/s. Another branch, with little or no gap, reaches 4.9 km/s, by the same theory in our own scripts. The second is taken as the magnons' speed."]}, "run_times": {"this_property": ["r²SCAN+U single point, 18 runs (spin-polarised): from 11 s (8 atoms, 96 k-points) to 32 s (32 atoms, 24 k-points) on 4 vCPUs (AMD EPYC), summing to 5.3 min.", "r²SCAN+U single point, 8 runs (32 atoms, spin-polarised): from 10 s (32 k-points) to 16 s (24 k-points) on 16 vCPUs (AMD EPYC), summing to 1.7 min.", "UppASD, classical Heisenberg Monte Carlo temperature scan with the model's ground state and spin waves (4 spins and 40 couplings per cell, supercells of some thousands of spins): 25 s on 16 vCPUs (AMD EPYC).", "Together these used 55 vCPU-minutes."]}}